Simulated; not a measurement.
{"formula": "YInO3", "space_group": "P6_3cm", "property": "core-level shift in X-ray photoemission", "of": {"line": "Y 3d", "reference": "yttrium, in space group 194"}, "method": {"name": "r²SCAN without spin–orbit coupling, with a core electron taken out of one atom in a supercell of 90 atoms, and the valence electrons relaxed (ΔSCF). Our own script subtracts the reference crystal's result", "program": "VASP 6.6.1, with our DFT code and pydefect 0.10.1 for a charged supercell's images", "known_error": "In our tests on 16 lines of oxides with a gap, 11 shifts were 0.4 to 1.5 eV above the measured ones, by 1.1 on average, and the others, which were Ti's and those of the narrow-gap Bi₂O₂Se, were up to 0.8 below them."}, "notes": ["The hole leaves the supercell charged. The screening part includes a correction of +0.47 eV for its periodic images, with the electrons' permittivity of 4.0 to 4.1 that our DFT code gives in r²SCAN.", "Counted from the valence band's top, as the known error's measurements of such crystals are too, a shift tells as much of that top as of the atom's charge. Counted from the Fermi level, as most spectra are, the line would lie higher by up to that top's real distance from the conduction band. The top is r²SCAN's, whose error differs between kinds of state, so a small shift between two crystals with unlike tops may be the functional's.", "The sites of Y are numbered as the structure lists them, and a value without a site is the mean over its atoms.", "A positive shift is a higher binding energy than the reference's. The initial-state part is from the level's depth in the ground state, and the screening part is positive where the hole is screened less well than in the reference. Satellites, vibrations and surfaces are left out.", "The level's depth is from the crystal's own cell, and the screening part from two runs of the supercell with the same settings, with the hole and without. There the hole's atom is a species of its own, and the others may have softer PAW files.", "The reference was calculated at its measured structure.", "The remaining notes are on the crystal's structure and ground state.", "The gap in r²SCAN is typically 20 to 30% too narrow, by our tests."], "caution": "The crystal's structure or ground state is in some doubt; see the notes after the results.", "structure": {"cell": {"a": 6.288, "c": 12.27}, "sites": [["Y", "2a", 0, 0, 0], ["Y", "4b", "1/3", "2/3", 0.0356], ["In", "6c", 0.3334, 0, 0.2702], ["O", "2a", 0, 0, 0.3022], ["O", "4b", "1/3", "2/3", 0.2422], ["O", "6c", 0.3059, 0, 0.0991], ["O", "6c", 0.3622, 0, 0.4397]], "relaxed_in": "r²SCAN", "starting_structure": "a measured one from the Crystallography Open Database"}, "values": {"binding_energy_from_the_valence_band_top_eV": 154.81, "binding_energy_shift_eV": -0.99, "initial_state_part_eV": -3.38, "screening_part_eV": 2.39, "binding_energy_from_the_valence_band_top_by_site_eV": {"Y1": 154.76, "Y2": 154.84}, "binding_energy_shift_by_site_eV": {"Y1": -1.04, "Y2": -0.96}, "initial_state_part_by_site_eV": {"Y1": -3.44, "Y2": -3.35}, "screening_part_by_site_eV": {"Y1": 2.4, "Y2": 2.39}, "counted_from": "the valence band's top", "reference_counted_from": "the Fermi level"}, "ground_state": {"method": "r²SCAN", "program": "our DFT code", "energy_above_hull_meV_per_atom": 4, "magnetic_order": "none"}, "notes_on_the_results": {"notes": ["The remaining notes are on the crystal's structure and ground state.", "Learned potentials relaxed some other structures of this formula and put them higher, and DFT didn't calculate them, so one may still be lower."]}, "run_times": {"this_property": ["Our DFT code, r²SCAN DFPT permittivity and Born charges with their ground state (30 atoms, 75 k-points, further k-points of its own for the field's response): 22 s on 16 vCPUs (AMD EPYC).", "pydefect, image-charge correction: 1 s on 4 vCPUs (AMD EPYC).", "Its runs, timed or not, include those on its reference."]}}